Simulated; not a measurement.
{"formula": "Ca2Ni3PtGe4", "space_group": "P-4m2", "property": "relaxed structure and formation energy", "method": {"name": "r²SCAN", "program": "dft", "known_error": "On magnetic metals in our tests, it missed measured formation enthalpies by 0.08 eV per atom and volumes by 2% on average. Its competing phases and elements may have used any of our builds. Put on one zero, their energies agreed within 0.13 meV per atom in nine of ten, but about one magnetic run in fifty ended in another state."}, "notes": ["A learned potential took the relaxation's first steps, and DFT finished it. No distortion of lower symmetry was looked for, except any that an order of spins or orbitals brings, so the crystal may be unstable against one.", "The hull is built from a list of measured and predicted phases of these elements, in the same method. Most of those were relaxed by a learned potential and then loosely by DFT, which in a few left the potential's cell as it was.", "In our tests the cohesive energies of 22 transition metals missed by 0.4 eV per atom on average, and a compound carries its elements' errors in proportion.", "The states at the Fermi level are averaged over about 0.1 eV.", "A label such as Ni1 counts that element's sites, in the structure's order.", "The formation energy is relative to fcc Ca, ferromagnetic fcc Ni, fcc Pt and diamond Ge.", "Our list of phases has no other structure of this formula, so none was compared."], "caution": "Some of these results are doubtful; see the notes after them.", "structure": {"cell": {"a": 4.082, "c": 9.972}, "sites": [["Ca", "2g", 0, 0.5, 0.2567], ["Ni", "1a", 0, 0, 0], ["Ni", "2g", 0, 0.5, 0.6238], ["Pt", "1b", 0.5, 0.5, 0], ["Ge", "1c", 0.5, 0.5, 0.5], ["Ge", "1d", 0, 0, 0.5], ["Ge", "2g", 0, 0.5, 0.8592]], "relaxed_in": "r²SCAN", "before_relaxation": {"source": "a calculated one from the Alexandria database", "space_group": "P-4m2", "cell": {"a": 4.124, "c": 10.078}, "sites": [["Ca", "2g", 0, 0.5, 0.256], ["Ni", "1a", 0, 0, 0], ["Ni", "2g", 0, 0.5, 0.6256], ["Pt", "1b", 0.5, 0.5, 0], ["Ge", "1c", 0.5, 0.5, 0.5], ["Ge", "1d", 0, 0, 0.5], ["Ge", "2g", 0, 0.5, 0.861]]}}, "values": {"formation_energy_eV_per_atom": -0.612, "energy_above_hull_meV_per_atom": 18, "cohesive_energy_eV_per_atom": 4.54, "band_gap_eV": 0.0, "states_at_fermi_level_per_eV_per_atom": 0.43, "unenhanced_sommerfeld_coefficient_mJ_per_K2_per_mol_of_atoms": 1.01, "density_g_per_cm3": 7.41, "volume_Å3_per_atom": 16.61, "magnetic_order": "ferromagnetic", "kind_of_order_is_decided_in_this_method": true, "net_moment_μB_per_formula_unit": 0.56, "dimensions_of_bonding": 3, "is_polar": false, "nearest_neighbours_Å": {"Ni–Ge": 2.35, "Pt–Ge": 2.48, "Ca–Ge": 3.11}, "neighbours": {"Ca": "8 Ge (4 at 3.11 and 4 at 3.17 Å), 6 Ni (4 at 3.12 and 2 at 3.27 Å) and 2 Pt at 3.27 Å", "Ni1": "4 Ge at 2.48 Å, 4 Pt at 2.89 Å and 4 Ca at 3.27 Å", "Ni2": "5 Ge (1 at 2.35 and 4 at 2.39 Å) and 4 Ca at 3.12 Å", "Pt": "4 Ge at 2.48 Å, 4 Ni at 2.89 Å and 4 Ca at 3.27 Å", "Ge1 and Ge2": "4 Ni at 2.39 Å, 4 Ge at 2.89 Å and 4 Ca at 3.17 Å [distorted cuboctahedron]", "Ge3": "3 Ni (1 at 2.35 and 2 at 2.48 Å), 2 Pt at 2.48 Å and 4 Ca at 3.11 Å"}, "shortest_distances_of_other_pairs_Å": {"Ni–Ni": 3.8}, "lowest_mixture_of_other_formulas": [{"formula": "CaNi2Ge2", "space_group": "I4/mmm", "share_of_atoms": 0.75, "formation_energy_eV_per_atom": -0.557, "structure_is_from": "the Materials Project"}, {"formula": "CaPt2Ge2", "space_group": "P2_1/c", "share_of_atoms": 0.25, "formation_energy_eV_per_atom": -0.848, "structure_is_from": "OQMD"}], "energy_above_that_mixture_meV_per_atom": 18}, "notes_on_the_results": {"notes": ["DFT often gives a metal weak moments that the real one lacks, so this one's may not be real.", "Its bands and formation energy have no values with spin–orbit coupling, since the further runs for that didn't find the crystal's magnetic state again. Those runs have no gap, with the coupling or without it."]}, "run_times": {"relaxation_and_ground_state": ["The learned potential PET-OMat, first guess at the structure, which DFT may not use (10 atoms): 8 s on 4 vCPUs (AMD EPYC).", "r²SCAN single point, 10 runs: from 12 s (10 atoms, 196 k-points, light settings) to 81 s (20 atoms, 98 k-points, spin-polarised, light settings) on 4 vCPUs (AMD EPYC), summing to 5.7 min.", "r²SCAN single point, 5 runs (spin-polarised): from 21 s (10 atoms, 576 k-points) to 94 s (40 atoms, 64 k-points, light settings) on 16 vCPUs (AMD EPYC), summing to 3.3 min.", "r²SCAN relaxation, 2 runs (10 atoms, 5 steps): 19 s (576 k-points) and 20 s (256 k-points, spin-polarised) on 16 vCPUs (AMD EPYC).", "r²SCAN single point with band energies (10 atoms, 576 k-points, bands at 148 k-points, spin-polarised): 34 s on 16 vCPUs (AMD EPYC).", "r²SCAN single point with density of states, 2 runs (10 atoms, 147 k-points, 1,176-point k-mesh for the density of states, spin-polarised): 22 to 25 s each on 16 vCPUs (AMD EPYC).", "r²SCAN+SOC single point with density of states (10 atoms, 147 k-points, 1,176-point k-mesh for the density of states): 53 s on 16 vCPUs (AMD EPYC).", "Together these used 2.0 vCPU-hours."]}}